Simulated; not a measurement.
{"formula": "Sr3Mg4Pd4", "space_group": "Immm", "property": "Bader charges", "method": {"name": "r²SCAN, with Bader's analysis of the density", "program": "our DFT code", "known_error": "In our tests on over 100 crystals, our DFT code's and VASP's mean charges of an element differed by 0.01 e in the median, and by about 0.3 e at most, in perchlorates, where our DFT code's match a calculation with all the electrons."}, "notes": ["Sites are numbered by element in the order of the structure's list, and are given only where an element's atoms differ by 0.05 e or more.", "A Bader charge is not an oxidation state: in a salt it's usually smaller, and in an alloy it also counts how the atoms share the space.", "Our own script averages the atoms' charges, and gives any maximum of the density on a bond between two like atoms of a non-metal or metalloid to those atoms.", "Electrons between the atoms, as in an electride, count as an atom's unless the density has a maximum there."], "values": {"mean_charges_e": {"Sr": 1.31, "Mg": 1.33, "Pd": -2.31}, "charges_of_unlike_sites_e": {"Sr1": 1.37, "Sr2": 1.28, "Pd1": -1.81, "Pd2": -2.82}, "mean_basin_volumes_Å3": {"Sr": 19.9, "Mg": 9.1, "Pd": 40.8}}, "structure": {"cell": {"a": 4.403, "b": 7.921, "c": 14.859}, "sites": [["Sr", "2a", 0, 0, 0], ["Sr", "4j", 0.5, 0, 0.3812], ["Mg", "8l", 0, 0.3069, 0.3248], ["Pd", "4h", 0, 0.1798, 0.5], ["Pd", "4i", 0, 0, 0.2222]], "relaxed_in": "r²SCAN", "starting_structure": "a calculated one from the Alexandria database"}, "ground_state": {"method": "r²SCAN", "program": "our DFT code", "energy_above_hull_meV_per_atom": 38, "magnetic_order": "none"}, "run_times": {"this_property": ["Our DFT code, r²SCAN single point with Bader charges (11 atoms, 384 k-points): 11 s on 16 vCPUs (AMD EPYC)."]}}